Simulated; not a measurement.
{"formula": "Tl2CdCl4", "space_group": "Pbam", "property": "relaxed structure and formation energy", "method": {"name": "r²SCAN+rVV10", "program": "our DFT code"}, "notes": ["A learned potential took the relaxation's first steps, and DFT finished it. No distortion of lower symmetry was looked for, except any that an order of spins or orbitals brings, so the crystal may be unstable against one.", "The values with spin–orbit coupling rest on a further run, with no atom moved. All the others leave it out. In our tests on six compounds, our DFT code and VASP differed by 0.01 eV per atom on average in the coupling's effect on the formation energy.", "The hull is built from a list of measured and predicted phases of these elements, in the same method. Most of those were relaxed by a learned potential and then loosely by DFT, which in a few left the potential's cell as it was.", "Without spin–orbit coupling, which lowers free atoms of Tl, Pb, Bi and Po, the cohesive energy is too high.", "A label such as Cl1 counts that element's sites, in the structure's order.", "The formation energy is relative to hcp Tl, hcp Cd and Cl₂ molecules.", "Our list of phases has no other structure of this formula, so none was compared.", "Without spin–orbit coupling, the gap in r²SCAN+rVV10 of a halide of Tl or Pb is typically about 10% too narrow.", "With spin–orbit coupling a gap in r²SCAN+rVV10 is usually too narrow, so it needn't be nearer the real one than the gap without."], "values": {"formation_energy_eV_per_atom": -1.317, "energy_above_hull_meV_per_atom": 16, "cohesive_energy_eV_per_atom": 2.93, "band_gap_eV": 3.21, "gap_is_direct": true, "least_direct_gap_eV": 3.21, "density_g_per_cm3": 5.61, "volume_Å3_per_atom": 28.01, "magnetic_order": "none", "formation_energy_with_spin_orbit_eV_per_atom": -1.265, "band_gap_with_spin_orbit_eV": 3.02, "least_direct_gap_with_spin_orbit_eV": 3.02, "dimensions_of_bonding": 3, "is_polar": false, "nearest_neighbours_Å": {"Cd–Cl": 2.58, "Tl–Cl": 3.12}, "neighbours": {"Tl": "7 Cl at 3.12 to 3.43 Å", "Cd": "6 Cl (2 at 2.58 and 4 at 2.68 Å) [CdCl₆ octahedron, angles 83 to 97°]", "Cl1": "2 Cd at 2.68 Å (97° apart) and 3 Tl (1 at 3.21, 1 at 3.40 and 1 at 3.43 Å)", "Cl2": "1 Cd at 2.58 Å and 4 Tl at 3.12 Å"}, "lowest_mixture_of_other_formulas": [{"formula": "TlCdCl3", "space_group": "Pnma", "share_of_atoms": 0.714, "formation_energy_eV_per_atom": -1.38, "structure_is_from": "the Materials Project"}, {"formula": "TlCl", "space_group": "Pm-3m", "share_of_atoms": 0.286, "formation_energy_eV_per_atom": -1.214, "structure_is_from": "the Materials Project"}], "energy_above_that_mixture_meV_per_atom": 16}, "structure": {"cell": {"a": 8.301, "b": 11.776, "c": 4.011}, "sites": [["Tl", "4g", 0.0749, 0.3314, 0], ["Cd", "2b", 0, 0, 0.5], ["Cl", "4g", 0.1896, 0.0708, 0], ["Cl", "4h", 0.1394, 0.8046, 0.5]], "relaxed_in": "r²SCAN+rVV10", "before_relaxation": {"source": "a calculated one from the Alexandria database", "space_group": "Pbam", "cell": {"a": 8.311, "b": 12.346, "c": 4.178}, "sites": [["Tl", "4g", 0.0793, 0.3201, 0], ["Cd", "2b", 0, 0, 0.5], ["Cl", "4g", 0.1937, 0.0635, 0], ["Cl", "4h", 0.1339, 0.8093, 0.5]]}}, "notes_on_the_results": {"notes": ["Through its 7 Cl, Tl shares faces with 2 Tl, edges with 3 Tl and 4 Cd, and corners with 6 Tl and 2 Cd. Through its 6 Cl, Cd shares edges with 8 Tl and 2 Cd, and corners with 4 Tl.", "The relaxed crystal is itself among the listed phases, one from Alexandria.", "No moments survive from a start with parallel spins.", "The band gap is direct, at the zone-boundary point k = (0, 0, 0.5). Here k is in the reciprocal axes of the conventional cell."], "on_the_method": {"known_error": "On compounds with a large volume per atom in our tests, it missed measured formation enthalpies by 0.06 eV per atom and volumes by 1.7% on average. Its competing phases and elements may have used any of our builds. Put on one zero, their energies agreed within 0.13 meV per atom in nine of ten, but about one magnetic run in fifty ended in another state."}}, "run_times": {"relaxation_and_ground_state": ["The learned potential PET-MAD, first guess at the structure, which DFT may not use (14 atoms): 8 s on 4 vCPUs (AMD EPYC).", "Our DFT code, r²SCAN+rVV10 single point, 2 runs (14 atoms): 11 s (16 k-points) and 28 s (24 k-points, spin-polarised) on 4 vCPUs (Intel Xeon).", "Our DFT code, r²SCAN+rVV10 relaxation, 2 runs (14 atoms): 5 s (120 k-points, 2 steps) and 15 s (24 k-points, 6 steps) on 16 vCPUs.", "Our DFT code, r²SCAN+rVV10 single point with band energies (14 atoms, 24 k-points, bands at 68 k-points): 8 s on 16 vCPUs (AMD EPYC).", "Our DFT code, r²SCAN+rVV10 single point with band energies (14 atoms, 24 k-points, bands at 15 k-points): 18 s on 4 vCPUs (Intel Xeon).", "Our DFT code, r²SCAN+rVV10+SOC single point with band energies, 2 runs (14 atoms, 16 k-points): 8 s (bands at 11 k-points) and 14 s (with a search for the band edges over many further k-points) on 16 vCPUs.", "Together these used 18 vCPU-minutes."]}}